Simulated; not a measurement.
{"step": "MoOCl* → MoCl* + O*", "face": "hexagonal MoSi₂(10-11)", "about": "Part of a network of reactions for the thermal atomic layer deposition of MoSi2 on itself. The slab was cut from the crystal at rev-vdW-DF2's lattice (a = 4.612, c = 6.600 Å), and is 6.8 Å thick, with its lowest 45% of atoms held and Si outermost. In rev-vdW-DF2 it had the lowest surface energy, by only 0.7%, of 24 endings of 6 low-index faces that aren't polar, each in its smallest cell, at chemical potentials midway between those of the film's equilibria with its two neighbouring solids. In rev-vdW-DF2's tests of this slab with Cl, CO and an adatom, a finer k-mesh than the energies' moved an energy of adsorption by up to 0.02 eV (1.5%), a wider cell (where the site was the same) by 0.02 eV (1.3%), and more held layers by 0.03 eV (2.0%), where the percentages are of those energies' mean size. The solid MoSi2 of a cycle's reactions is the usual form, against which this one's static energy is +0.028 eV an atom in rev-vdW-DF2. The film is taken to be this form of the crystal, though it may grow in another, or be amorphous.", "method": "Plane-wave PAW DFT in our DFT code. rev-vdW-DF2 made the structures and vibrations, from starts that learned potentials proposed, and r²SCAN+rVV10, optB88-vdW and RPBE are single points on those structures. optB88-vdW is close kin to rev-vdW-DF2, so their agreement shows little, and RPBE has no dispersion, so it binds large fragments too weakly. A star marks what is adsorbed. Each fragment is alone in its cell on a clean face, where a film that grows is crowded and rough. Energies are electronic, with no zero-point energy unless they say so. The slab is Mo18Si42, with its lowest 27 atoms held, in a cell of 1.07 nm² by 22.5 Å, with a dipole correction. Its k-mesh is 2×2 shifted for structures and 3×3 for energies, which are extrapolated from a Gaussian smearing of 0.2 eV. Each energy had a search for lower electronic states. rev-vdW-DF2's also tested for a magnet, and the other methods have spin only where it found one. Wavenumbers are with the slab held still, so by the reduced mass the stretch of a bond to one of its atoms is too low, by up to about half where that atom is much the lighter. Reactants and products are each at their lowest found, and apart, from runs that aren't among those timed here. Atoms count as bonded within 1.22 times the sum of their covalent radii plus 0.1 Å, and hollows of different stacking aren't told apart.", "search": "The learned potential PET-MAD began 18 scans and 40 guesses with the bonds half made, and refined the lowest, which it also tried at 24 other places. Another learned potential climbed from 32 copies of the lowest tops. DFT tried 4 of the lowest paths, and a lower one may exist. Moves between sites and conformers are taken to be faster than the step. One calculator jumped between all these structures, which is the likely cause of any warning on its trajectory's energy.", "known_errors": ["Against 15 barriers of small molecules on Ru, Rh, Ir and NiAl, derived from measurements (three are those of functionals that match molecular beams, one of them RPBE), the mean absolute error was 0.41 eV (46% of the mean size) in rev-vdW-DF2, 0.50 (55%) in r²SCAN+rVV10, 0.35 (39%) in optB88-vdW and 0.16 (18%) in RPBE. On average rev-vdW-DF2 put the 7 from the gas 0.56 eV (77%) too low, the 5 splittings on the surface 0.29 eV (31%) too low and the 3 recombinations 0.28 eV (22%) too high. In rev-vdW-DF2, 29 differences between them of over 0.2 eV (0.87 on average) were 58% off, and 86% had the right sign. So rev-vdW-DF2 missed our pass mark (0.2 eV and 25%, with differences under 50% off and 85% right in sign). RPBE met it. Trends between faces are barely tested. No measured case had a halogen, a precursor or a large ligand, or was on Mo or a silicide.", "In all 26 whole reactions that were checked against tabulated enthalpies (of metal halides, carbonyls and RuO₄), all four methods put the way from the gaseous precursor to the film too far uphill, by a mean 1.6 to 1.9 eV a molecule (47% to 57% of the mean size). Their spread doesn't show this error, and how it's shared among the steps is unknown.", "A random 162 steps were searched again on PET-MAD alone, about three times as hard and from another seed. In rev-vdW-DF2 its top was over 0.1 eV lower (about 14% of a typical barrier) in 24, and that much higher in 11. Only 10 of the lower ones were converged saddles that lead to the products, and those were at most 0.5 eV lower.", "As a test of the program alone, VASP made r²SCAN+rVV10 single points on the same structures for 1099 steps of smaller fragments without spin. Its barriers differed from our DFT code's by a mean 0.004 eV (0.6% of their mean size), and by at most 0.03."], "outcome": "The top is a saddle that was converged on DFT's forces, with a negative curvature along its mode. DFT relaxations from its two sides gave the structures before and after it. Those could stop at 0.05 eV/Å, so either may be a shelf and no true minimum.", "top_above_the_reactants_eV": {"rev-vdW-DF2": 0.37, "r²SCAN+rVV10": 0.26, "optB88-vdW": 0.38, "RPBE": 0.09, "range": "0.29 eV, 105% of their mean size (0.12 eV without RPBE)"}, "reaction_energy_eV": {"rev-vdW-DF2": -0.01, "r²SCAN+rVV10": -0.23, "optB88-vdW": 0.04, "RPBE": -0.44, "range": "0.48 eV, 267% of their mean size (0.27 eV without RPBE)", "signs": "differ"}, "rates": {"about": "By transition-state theory, at kT/h over the highest in free energy of the top and the two sides, with no tunnelling, diffusion or count of equivalent paths. Where two fragments meet, a constant is per site, and is to be multiplied by both coverages. The adsorbate's atoms vibrate harmonically on a rigid slab, with imaginary modes and those under 50 cm⁻¹ raised to that, which understates the entropy of what is loosely bound.", "°C": [200, 300, 400], "forward": {"rev-vdW-DF2_zero_point_change_to_the_top_eV": -0.02, "rev-vdW-DF2_prefactor_over_the_top_at_300_°C_per_s": "1.5e+13", "log10_rate_constant_per_s": {"rev-vdW-DF2": [9.4, 10.1, 10.6], "r²SCAN+rVV10": [10.6, 11.0, 11.4], "optB88-vdW": [9.3, 10.0, 10.5], "RPBE": [12.4, 12.6, 12.7], "range": [3.1, 2.6, 2.2], "range_without_RPBE": [1.3, 1.0, 0.9]}}, "backward": {"rev-vdW-DF2_zero_point_change_to_the_top_eV": -0.02, "rev-vdW-DF2_prefactor_over_the_top_at_300_°C_per_s": "4.7e+12", "log10_rate_constant_per_s": {"rev-vdW-DF2": [8.9, 9.5, 10.0], "r²SCAN+rVV10": [7.6, 8.5, 9.2], "optB88-vdW": [9.3, 9.9, 10.4], "RPBE": [7.3, 8.2, 8.9], "range": [2.0, 1.7, 1.5], "range_without_RPBE": [1.7, 1.4, 1.2]}}}, "in_rev-vdW-DF2": {"apart": {"MoOCl*": "Mo to 2 Mo and 3 Si; Cl to 1 Si; O to 1 Mo and 1 Si", "MoCl*": "Mo to 2 Mo and 3 Si", "O*": "O to 2 Si"}, "along_the_path": {"before": {"eV_against_the_top_on_the_structures_mesh": -0.29, "parting_Mo1–O3_Å": 2.18, "bonded": "Mo to 2 Mo and 3 Si; O to 1 Mo and 1 Si"}, "top": {"eV_against_the_top_on_the_structures_mesh": 0.0, "parting_Mo1–O3_Å": 2.73, "bonded": "Mo to 2 Mo and 3 Si; O to 1 Mo and 2 Si"}, "after": {"eV_against_the_top_on_the_structures_mesh": -0.12, "parting_Mo1–O3_Å": 3.14, "bonded": "Mo to 2 Mo and 3 Si; O to 1 Mo and 2 Si"}}, "at_the_top": {"bonds_to_the_slab_Å": {"Mo1–Si(s)": [2.31, 2.38, 2.42], "Mo1–Mo(s)": [2.69, 3.4], "O3–Si(s)": [1.71, 2.23], "O3–Mo(s)": [2.17]}, "own_bonds_Å": {"Mo1–Cl2": 2.28}, "bader_charge_e": -1.44, "bader_charges_e": {"Mo1": 0.48, "Cl2": -0.52, "O3": -1.4}, "work_function_eV": {"clean": 5.07, "with_it": 5.35}, "d_band_centre_of_the_bonded_atoms_when_clean_eV": -0.2, "largest_move_of_a_slab_atom_Å": 0.45, "wavenumbers_cm-1": "128i 47 74 168 199 232 391 403 530", "structure_Å": "Mo1 0.00 0.00 0.80; Cl2 0.36 0.41 3.02; O3 2.71 0.27 0.55; Mo(s) -1.13 -0.89 -2.28; Mo(s) 1.71 -0.47 -1.22; Si(s) -0.14 1.37 -1.18; Si(s) -2.27 0.09 0.07; Si(s) -0.48 -2.13 0.06; Si(s) 4.13 -1.02 -0.57; Si(s) 2.95 1.92 0.16"}}, "run_times": ["a search for a fragment's poses with the learned potential PET-MAD (63 atoms): 394 s on 16 vCPUs (Intel Xeon).", "a search for a step's saddles with the learned potential PET-MAD (63 atoms): 1,062 s on 16 vCPUs (Intel Xeon).", "rev-vdW-DF2 search for a saddle and its ends in our DFT code, with the learned potential PET-MAD choosing the steps, 2 runs (63 atoms): 335 to 361 s each on 16 vCPUs (AMD EPYC).", "rev-vdW-DF2 relaxation of a slab in our DFT code (60 atoms): 35 s on 16 vCPUs (Intel Xeon).", "rev-vdW-DF2 single point on a slab in our DFT code, with a search for lower electronic states, 3 runs (60 to 63 atoms): 17 to 202 s each on 16 vCPUs (AMD EPYC).", "r²SCAN+rVV10 single point on a slab in our DFT code, with a search for lower electronic states, 2 runs (60 to 63 atoms): 61 to 292 s each on 16 vCPUs (AMD EPYC, Intel Xeon).", "optB88-vdW single point on a slab in our DFT code, with a search for lower electronic states, 2 runs (60 to 63 atoms): 90 to 101 s each on 16 vCPUs (Intel Xeon).", "RPBE single point on a slab in our DFT code, with a search for lower electronic states, 2 runs (60 to 63 atoms): 26 to 34 s each on 16 vCPUs (Intel Xeon).", "searches for saddles and their ends with a learned potential, and not DFT (63 atoms): 24 s on one shared H100.", "rev-vdW-DF2 force constants of an adsorbate by finite differences in our DFT code (63 atoms): 719 s on 16 vCPUs (Intel Xeon)."]}